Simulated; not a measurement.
{"step": "CH3CH(CH3)OH* → CH3C(CH3)OH* + H*", "covered_by": "(MeCp)*, 3 in the cell, or 1.9 a nm²", "abbreviations": {"MeCp": "methylcyclopentadienyl, C6H7"}, "face": "Ru(0001)", "about": "Part of a network of reactions for the thermal atomic layer deposition of Ru on itself. The slab was cut from the crystal at rev-vdW-DF2's lattice (a = 2.711, c = 4.276 Å), and is 6.4 Å thick, with its lowest 50% of atoms held. In rev-vdW-DF2's tests of this slab with Cl, CO and an adatom, a finer k-mesh than the energies' moved an energy of adsorption by up to 0.01 eV (0.5%), a wider cell (where the site was the same) by 0.01 eV (0.6%), and more held layers by 0.07 eV (3.3%), where the percentages are of those energies' mean size.", "method": "Plane-wave PAW DFT in our DFT code. rev-vdW-DF2 made the structures and vibrations, from starts that learned potentials proposed, and r²SCAN+rVV10, optB88-vdW and RPBE are single points on those structures. optB88-vdW is close kin to rev-vdW-DF2, so their agreement shows little. RPBE has no dispersion, so it binds large fragments too weakly, to the slab and to each other. A star marks what is adsorbed. Energies are electronic, with no zero-point energy unless they say so. PET-MAD ran with D3 dispersion. The slab is Ru100, with its lowest 50 atoms held, in a cell of 1.59 nm² by 25 Å, with a dipole correction. Its k-mesh is 2×2 shifted for structures and 3×3 shifted for energies, which are extrapolated from a Gaussian smearing of 0.2 eV. Each energy had a search for lower electronic states. rev-vdW-DF2's also tested for a magnet, and the other methods have spin only where it found one. In a bond or a structure the slab's atoms are marked (s) and the layer's (l), and z is from the slab's highest atom under the layer alone. Atoms count as bonded within 1.22 times the sum of their covalent radii plus 0.1 Å, and hollows of different stacking aren't told apart. Wavenumbers are with the slab held still, so by the reduced mass the stretch of a bond to one of its atoms is too low, by up to about half where that atom is much the lighter. The layer is held still too, so the stretch of a heavy atom's bond to one of its light atoms can be several times too low. The layer's copies are spectators, and whatever the equation names is added to them. Every structure has that same count, which stay whole on the slab but are arranged anew, and its energy is taken against the layer alone, as its own search arranged it, which needn't be the lowest way. What is added can squeeze the spectators into the rest of a small cell, which can cost more than on a wide face at this coverage. Only a metal atom that is added, bare or in a complex, may bond to spectators, and not if one of its ligands is their like. Any other bond to one counts as another species, and so as another step. Whether such a layer would form, or last at a process's temperature, isn't tested here. Each reactant and product is at its lowest found, in a cell of its own with the whole layer.", "the_layer_alone_in_rev-vdW-DF2": {"copies_by_their_bonds": {"C to 1 Ru (×5)": 2, "C to 1 Ru (×4); C to 2 Ru": 1}}, "search": "The learned potential PET-MAD began 18 scans and 40 guesses with the bonds half made, tried tops in 112 further arrangements of the spectators, and refined the lowest. DFT tried 3 of its lowest paths, and a lower one may exist. Moves between sites, of the spectators too, are taken to be faster than the step.", "known_errors": ["Against 15 barriers of small molecules on Ru, Rh, Ir and NiAl, derived from measurements (three are those of functionals that match molecular beams, one of them RPBE), the mean absolute error was 0.41 eV (46% of the mean size) in rev-vdW-DF2, 0.50 (55%) in r²SCAN+rVV10, 0.35 (39%) in optB88-vdW and 0.16 (18%) in RPBE. On average rev-vdW-DF2 put the 7 from the gas 0.56 eV (77%) too low, the 5 splittings on the surface 0.29 eV (31%) too low and the 3 recombinations 0.28 eV (22%) too high. In rev-vdW-DF2, 29 differences between them of over 0.2 eV (0.87 on average) were 58% off, and 86% had the right sign. So rev-vdW-DF2 missed our pass mark (0.2 eV and 25%, with differences under 50% off and 85% right in sign). RPBE met it. Trends between faces are barely tested. No measured case had a halogen, a precursor or a large ligand, or was on Mo or a silicide.", "That check is of clean faces. Among spectators only two values were checked, water's binding among O on Ru and CO's barrier to burning among O on Rh (with 0.44 of a layer, against the measured 0.5), and the mean absolute error was 0.18 eV (20% of the mean size) in rev-vdW-DF2, 0.33 (37%) in r²SCAN+rVV10, 0.18 (21%) in optB88-vdW and 0.27 (30%) in RPBE. These are too few for a pass.", "A lower arrangement may exist. A fragment that is no step's reactant has seldom had such a start.", "Of 161 random states and tops on covered faces, a search twice as long from another seed found one lower by over 0.1 eV for 29 (18%), by 1.12 eV at most, and only a higher one for 25. It found one for 1 of the 2 that had none.", "In 14 random cases with no spin in the narrower cells, VASP's r²SCAN+rVV10 gave the saddles' heights over their two ends within 0.008 eV of this program's on average (1.0% of their mean size), and 0.04 eV at worst."], "outcome": "The top is a saddle that was converged on DFT's forces, with a negative curvature along its mode. DFT relaxations from its two sides gave the structures before and after it. Those could stop at 0.05 eV/Å, so either may be a shelf and no true minimum.", "top_above_the_reactants_eV": {"covered": {"rev-vdW-DF2": 0.94, "r²SCAN+rVV10": 0.92, "optB88-vdW": 1.03, "RPBE": 1.31, "range": "0.39 eV, 37% of their mean size (0.11 eV without RPBE)"}, "clean": {"rev-vdW-DF2": 0.81, "r²SCAN+rVV10": 0.78, "optB88-vdW": 0.92, "RPBE": 1.16}}, "top_above_the_free_molecule_eV": {"covered": {"rev-vdW-DF2": 0.14, "r²SCAN+rVV10": -0.03, "optB88-vdW": 0.12, "RPBE": 1.51, "range": "1.54 eV, 342% of their mean size (0.17 eV without RPBE)", "signs": "too near zero to tell"}, "clean": {"rev-vdW-DF2": -0.1, "r²SCAN+rVV10": -0.32, "optB88-vdW": -0.05, "RPBE": 1.14}}, "rise_of_the_top_from_the_clean_face_eV": {"rev-vdW-DF2": 0.24, "r²SCAN+rVV10": 0.29, "optB88-vdW": 0.17, "RPBE": 0.37, "range": "0.20 eV, 75% of their mean size (0.12 eV without RPBE)", "signs": "agree"}, "rates": {"about": "By transition-state theory, at kT/h over the highest in free energy of the top and the two sides, with no tunnelling, diffusion or count of equivalent paths. Where two fragments meet, a constant is per site, and is to be multiplied by both coverages. The adsorbate's atoms vibrate harmonically on a rigid slab, with imaginary modes and those under 50 cm⁻¹ raised to that, which understates the entropy of what is loosely bound. They leave out the layer's own vibrations and the entropy of its arrangements. The products apart have no energy here, so no rise to them is counted.", "°C": [200, 300, 400], "forward": {"rev-vdW-DF2_zero_point_change_to_the_top_eV": -0.17, "rev-vdW-DF2_prefactor_over_the_top_at_300_°C_per_s": "1.9e+12", "log10_rate_constant_per_s": {"rev-vdW-DF2": [4.0, 5.5, 6.6], "r²SCAN+rVV10": [4.2, 5.6, 6.7], "optB88-vdW": [3.0, 4.7, 5.8], "RPBE": [0.0, 2.2, 3.8], "range": [4.2, 3.4, 2.9], "range_without_RPBE": [1.2, 0.9, 0.9]}}, "from_the_gas": {"about": "Of an ideal gas that is trapped at every collision, and then either leaves or takes this step, on 15 sites a nm². It assumes a free way to where the path begins, which may be a ready hole in the layer, so the real chance may be orders of magnitude lower.", "collisions_per_site_and_s_at_10_Pa": [10000.0, 9500.0, 8700.0], "log10_chance_per_collision_if_the_way_in_is_free": {"rev-vdW-DF2": [-4.8, -4.6, -4.5], "r²SCAN+rVV10": [-3.0, -3.2, -3.2], "optB88-vdW": [-4.6, -4.5, -4.4], "RPBE": [-19.4, -16.7, -14.8], "range": [16.4, 13.5, 11.6], "range_without_RPBE": [1.8, 1.4, 1.3]}}}, "in_rev-vdW-DF2": {"apart": {"CH3CH(CH3)OH*": "O to 1 Ru", "H*": "H to 3 Ru"}, "along_the_path": {"before": {"eV_against_the_top_on_the_structures_mesh": -0.95, "parting_C5–H6_Å": 1.11, "bonded": "O to 1 Ru"}, "top": {"eV_against_the_top_on_the_structures_mesh": 0.0, "parting_C5–H6_Å": 1.48, "bonded": "C to 1 Ru; H to 1 Ru; O to 1 Ru"}, "after": {"eV_against_the_top_on_the_structures_mesh": -0.89, "parting_C5–H6_Å": 2.59, "bonded": "C to 1 Ru; H to 3 Ru; O to 1 Ru"}}, "at_the_top": {"bonds_to_the_slab_Å": {"C5–Ru(s)": [2.42], "H6–Ru(s)": [1.65], "O11–Ru(s)": [2.29]}, "own_bonds_Å": {"C1–C5": 1.52, "C5–C7": 1.52, "C5–O11": 1.48}, "bader_charge_e": -0.14, "bader_charges_e": {"C1": 0.03, "C5": 0.3, "C7": 0.02, "O11": -1.01}, "work_function_eV": {"the_layer_alone": 3.84, "with_it": 3.59}, "wavenumbers_cm-1": "842i 74 94 113 129 225 241 263 302 394 437 510 518 598 713 881 915 981 1066 1079 1119 1271 1340 1355 1394 1409 1420 1430 1951 2836 2906 2948 2974 3003 3027 3188", "to_the_nearest_spectators_Å": ["H4–H(l) 2.24", "H12–H(l) 2.68", "H4–H(l) 2.80"], "structure_Å": "C1 0.00 0.00 2.98; H2 -0.24 0.55 3.91; H3 0.18 -1.06 3.22; H4 -0.88 0.06 2.31; C5 1.21 0.62 2.32; H6 1.58 -0.58 1.53; C7 2.44 0.62 3.22; H8 3.29 1.10 2.71; H9 2.74 -0.41 3.46; H10 2.22 1.16 4.16; O11 0.80 2.02 2.10; H12 1.63 2.56 1.94; Ru(s) 1.59 0.05 0.00; Ru(s) 0.24 2.34 -0.10; H(l) -1.89 -1.93 2.58; H(l) 0.70 5.04 2.27; H(l) -3.60 -0.55 2.57"}}, "notes": ["Some of the clean face's values are from a cell of another width.", "In RPBE the reactant lies above the free molecule at this structure, so barriers and rates from that state mean little there."], "doubts": ["The barrier to getting through the layer from the gas has no estimate here, and may be what limits this step."], "run_times": ["a search for a fragment's layers with the learned potential PET-MAD (217 atoms): 6,153 s on 16 vCPUs (AMD EPYC).", "anneals by molecular dynamics, and relaxations with a learned potential, and not DFT (139 atoms): 61 s on one shared H100.", "relaxations with a learned potential, and not DFT (139 atoms): 2 s on one shared H100.", "rev-vdW-DF2 relaxation of a slab in our DFT code, 4 runs (139 atoms): 289 to 749 s each on 16 vCPUs (AMD EPYC).", "rev-vdW-DF2 single point on a slab in our DFT code, with a search for lower electronic states, 3 runs (139 to 151 atoms): 61 to 1,243 s each on 16 vCPUs (AMD EPYC).", "a search for a fragment's poses with the learned potential PET-MAD (112 atoms): 652 s on 16 vCPUs (Intel Xeon).", "a search for a step's saddles with the learned potential PET-MAD, 2 runs (112 to 151 atoms): 1,329 to 2,513 s each on 16 vCPUs (AMD EPYC, Intel Xeon).", "a search for a fragment's poses among spectators with the learned potential PET-MAD (151 atoms): 893 s on 16 vCPUs (Intel Xeon).", "rev-vdW-DF2 search for a saddle and its ends in our DFT code, with the learned potential PET-MAD choosing the steps (151 atoms): 2,641 s on 16 vCPUs (AMD EPYC).", "r²SCAN+rVV10 single point on a slab in our DFT code, with a search for lower electronic states, 2 runs (139 to 151 atoms): 558 to 630 s each on 16 vCPUs (AMD EPYC, Intel Xeon).", "optB88-vdW single point on a slab in our DFT code, with a search for lower electronic states, 2 runs (139 to 151 atoms): 117 to 118 s each on 16 vCPUs (AMD EPYC).", "RPBE single point on a slab in our DFT code, with a search for lower electronic states, 2 runs (139 to 151 atoms): 96 to 131 s each on 16 vCPUs (AMD EPYC).", "rev-vdW-DF2 force constants of an adsorbate by finite differences in our DFT code, 2 runs (151 atoms): 1,300 to 2,700 s each on 16 vCPUs (AMD EPYC, Intel Xeon)."]}